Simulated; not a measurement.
{"formula": "Y2CoB10", "space_group": "Pbam", "property": "orbital make-up of the electronic states", "method": {"name": "r²SCAN, with Löwdin's projections of the states", "program": "our DFT code", "known_error": "In our tests on 61 crystals, our DFT code and VASP agreed within 0.05 eV on a centre and 1 point on a share nine times in ten, but another choice of orbitals often changes a share by 10 to 60% of itself, and typically moves a centre by 0.1 eV, or by 0.3 for an early metal's d and 0.7 for a metal's p."}, "notes": ["Our DFT code projects the states on free atoms' orbitals, made orthogonal by Löwdin's method, and our own script averages over energy, so counts and shares are approximate.", "A shell's centre is the mean energy of the middle 80% of its filled states, over all its element's atoms, and its marks are the means around their 10% and 90% points. Its count includes its share of the bonds, so a formally empty shell has one too.", "Energies are from the Fermi level, and states are counted down to −12 eV, or −17 for Y 4d and B 2p. A shell may have gaps between its marks, so its centre is a mean and needn't be a level. Weight in a distant band can pull a mark far out, and the centre too.", "Densities of states are of both spins, and are converged to about 5%, except beside narrow peaks and in dips. Those at the Fermi level are averaged over about 0.1 eV, so beside a steep edge they take in its tail.", "The rest of the states lies in shells that aren't named, such as most elements' outer s, or in no orbital, as between the atoms. Most metals' empty p shells aren't projected on, so their neighbours' counts and shares take in part of that weight.", "The d shell of Y is wide enough to take in part of the neighbours' states, so its weight in the filled states and at the Fermi level can be too high."], "structure": {"cell": {"a": 5.533, "b": 11.05, "c": 4.138}, "sites": [["Y", "4g", 0.2001, 0.367, 0], ["Co", "2b", 0, 0, 0.5], ["B", "4h", 0.0286, 0.1857, 0.5], ["B", "4h", 0.1284, 0.5399, 0.5], ["B", "4h", 0.1595, 0.6981, 0.5], ["B", "8i", 0.1995, 0.1128, 0.2004]], "relaxed_in": "r²SCAN", "starting_structure": "a calculated one from the Alexandria database"}, "values": {"filled_shells": {"Y 4d": {"electrons_per_atom": 1.7, "centre_eV": -4.29, "lower_mark_eV": -9.7, "upper_mark_eV": -0.8}, "Co 3d": {"electrons_per_atom": 7.8, "centre_eV": -2.42, "lower_mark_eV": -4.8, "upper_mark_eV": -1.1}, "B 2p": {"electrons_per_atom": 2.5, "centre_eV": -5.22, "lower_mark_eV": -11.0, "upper_mark_eV": -1.9}}, "states_at_the_fermi_level_per_eV_per_atom": 0.18, "mean_states_per_eV_per_atom_in_ranges_from_the_fermi_level": {"−1.5 to 0 eV": 0.18, "−0.3 to 0 eV": 0.16, "0 to 0.3 eV": 0.21, "0 to 1.5 eV": 0.18}, "shares_at_the_fermi_level_percent": {"B 2p": 39, "Y 4d": 30, "Co 3d": 27, "the rest": 4}, "states_at_the_fermi_level_per_eV_per_atom_of_its_element": {"Y 4d": 0.36, "Co 3d": 0.64, "B 2p": 0.092}}, "ground_state": {"method": "r²SCAN", "program": "our DFT code", "energy_above_hull_meV_per_atom": 0, "magnetic_order": "none"}, "notes_on_the_results": {"notes": ["Within 1.5 eV of the Fermi level the density of states, per eV and atom and averaged over about 0.1 eV, is highest (0.52) at the lower end of that range. Within 1.5 eV of the Fermi level it is lowest (0.11) at −0.90 eV."]}, "run_times": {"this_property": ["Our DFT code, r²SCAN single point with density of states (26 atoms, 252 k-points, 1,152-point k-mesh for the density of states): 40 s on 16 vCPUs (AMD EPYC)."]}}